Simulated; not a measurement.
{"formula": "YAu2Cd", "space_group": "Fm-3m", "property": "optical response and colour of a metal", "method": {"name": "r²SCAN", "program": "dft", "known_error": "In our tests on 21 metals, its reflectance near 633 nm missed the measured one by 4 percentage points in the median, but by 19 to 28 in copper, TiN and AuAl₂, and in an earlier test by 38 in VN."}, "notes": ["The spectrum is that of independent particles, without local fields or spin–orbit coupling. The free electrons' damping isn't calculated, but taken as 0.1 eV. The transitions between bands are smeared by 0.1 eV, and their lifetimes, which would smooth peaks and dips, are left out.", "A reflectance is a flat surface's at normal incidence, and the colour is that of its mirror reflection in daylight. They and ε are means over polarisations. The film is free-standing and has that mean ε, and the sunlight is AM1.5G. The sphere is far smaller than the wavelength, and a value for a range is a mean over photon energy. The dip is the lowest clear local minimum from 390 to 750 nm, and its place is only rough.", "r²SCAN puts the filled d bands of Au too high, so any transitions from them begin too low, in a true metal by some tenths of an eV.", "The lowest plasmon is taken as the first energy at which ε₁ rises through zero with an ε₂ under 2, or under 5 if that zero is sharp. The strongest peak of energy loss can lie far higher. Over 8 eV ε₁ often grazes zero, so the plasmon can be many eV wide, and another zero could have counted. Its energy hasn't been tested against measurement."], "values": {"unscreened_plasma_energy_of_free_electrons_eV": 6.59, "lowest_plasmon_eV": 11.19, "interband_onset_eV": null, "reflectance_percent": {"450 nm": 42, "550 nm": 70, "633 nm": 80, "650 nm": 81}, "permittivity_at_633_nm": {"ε1": -13, "ε2": 6.4}, "dip_in_reflectance": {"wavelength_nm": 420, "reflectance_percent": 35}, "interband_ε2": {"0.5 eV": 84, "0.75 eV": 49, "1 eV": 32, "1.25 eV": 18, "1.5 eV": 10, "2 eV": 5.6, "3 eV": 6.1, "5 eV": 6.3}, "plasmonic_quality_−ε1/ε2_at_633_nm": 2.0, "colour_CIELAB": {"L*": 87, "a*": -2, "b*": 24, "C*": 24}, "sunlight_absorbed_by_an_opaque_piece_percent": 24, "daylight_through_a_10_nm_film_percent": 49, "absorption_of_a_small_sphere_in_water_um2_per_um3": {"400 to 700 nm": 35, "700 to 1350 nm": 2.4}, "mean_interband_ε2_from_800_to_2500_nm": 34}, "structure": {"cell": {"a": 6.927}, "sites": [["Y", "4a", 0, 0, 0], ["Au", "8c", 0.25, 0.25, 0.25], ["Cd", "4b", 0.5, 0.5, 0.5]], "relaxed_in": "r²SCAN", "starting_structure": "a calculated one from the Materials Project"}, "ground_state": {"method": "r²SCAN", "program": "dft", "energy_above_hull_meV_per_atom": 0, "magnetic_order": "none"}, "notes_on_the_results": {"notes": ["The mean ε₁ first rises through zero at 3.56 eV, but with an ε₂ of 5.9 that is too damped to count as a plasmon. The lowest zero that is sharp, or has little loss, is the plasmon at 11.19 eV.", "Up to 8 eV, the mean ε₂ of the transitions between bands has local peaks of 7.3 at 3.2 eV, 7.9 at 5.4 eV and 5.4 at 7.4 eV. It is already over 1 at 0.3 eV, the lowest energy that is looked at, so no onset is given. A clear window, in which it stays under 1 just above the plasmon, is looked for only where the plasmon lies under 5 eV.", "Between 0.5 and 5 eV, a small sphere of it in water absorbs with its most prominent peak at 2.65 eV, where its cross-section for each volume is 61 μm² per μm³ and ε is −3.2 + 4.6i. The sphere's plasmon needs ε₁ near −3.5 and a small ε₂."]}, "run_times": {"this_property": ["r²SCAN single point with independent-particle optics (4 atoms, 9×9×9 k-mesh, 66 bands, k·p interpolation between the k-points): 28 s on 4 vCPUs (Intel Xeon)."]}}